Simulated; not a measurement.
{"formula": "(NH4)2SnCl6", "space_group": "Fm-3m", "property": "band gap", "method": {"name": "HSE06, without phonons or spin–orbit coupling, but for the values that name the coupling", "program": "dft", "known_error": ""}, "notes": ["The change that spin–orbit coupling makes to the gap is from HSE06 made self-consistent with it."], "caution": "The crystal's structure or ground state is in some doubt; see the notes after the results.", "values": {"band_gap_eV": 3.64, "gap_type": "direct", "valence_top_at": "Γ", "conduction_bottom_at": "Γ", "least_direct_gap_eV": 3.64, "band_gap_with_spin_orbit_eV": 3.62, "least_direct_gap_with_spin_orbit_eV": 3.62}, "structure": {"cell": {"a": 9.921}, "sites": [["N", "8c", 0.25, 0.25, 0.25], ["H", "32f", 0.3097, 0.3097, 0.3097], ["Sn", "4a", 0, 0, 0], ["Cl", "24e", 0.2462, 0, 0]], "relaxed_in": "r²SCAN+rVV10", "starting_structure": "a measured one from the Crystallography Open Database"}, "ground_state": {"method": "r²SCAN+rVV10", "program": "dft", "energy_above_hull_meV_per_atom": 0, "band_gap_eV": 2.78, "band_gap_with_spin_orbit_eV": 2.77, "magnetic_order": "none"}, "notes_on_the_results": {"notes": ["The remaining notes are on the crystal's structure and ground state.", "Learned potentials relaxed some other structures of this formula and put them higher, and DFT didn't calculate them, so one may still be lower."]}, "run_times": {"this_property": ["HSE06 single point, 2 runs (17 atoms): 7 s (16 k-points) and 11 s (4×4×4 k-mesh) on 16 vCPUs (AMD EPYC).", "HSE06+SOC single point (17 atoms, 16 k-points): 21 s on 16 vCPUs (AMD EPYC).", "Together these used 10 vCPU-minutes."]}}